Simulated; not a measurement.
{"formula": "CuC3N3H4Br", "space_group": "P-1", "property": "infrared spectrum", "method": {"name": "r²SCAN+rVV10, from the harmonic vibrations at Γ and the Born charges, with the response to a field in r²SCAN", "program": "dft", "known_error": "In our tests of r²SCAN on 200 measured infrared and Raman lines of 41 crystals, half of the frequencies were within 1.6% and nine in ten within 7%, soft ones worst, but no intensity was compared with a measurement."}, "notes": ["By symmetry, the optical modes are 36Ag, seen in Raman spectra alone; and 33Au, seen in infrared spectra alone.", "Only a few kinds of bond are examined in naming a mode's motion, so it may also stretch others.", "The lines are at their harmonic, transverse frequencies. Stability away from Γ wasn't calculated. Intensities are areas, averaged over directions and for a mole of the formula as it's written. A relative one has the largest as 100, and is null where symmetry forbids the line. Only the main shares of the kinetic energy are given.", "Harmonic stretches of bonds to H lie several per cent above the real ones.", "The remaining notes are on the crystal's structure and ground state.", "r²SCAN binds monovalent Cu in halides too weakly against divalent Cu and the metal, by 0.3 to 0.5 eV for each Cu atom in our tests against measurement. So it makes the real CuCl, CuBr and CuI unstable, and halides with less Cu too stable.", "r²SCAN+rVV10 puts Cu's and Ag's filled d levels too high, so such a compound's gap is typically 0.6 to 1.1 eV too narrow, and can close."], "caution": "Some of these results are doubtful; see the notes after them.", "structure": {"cell": {"a": 6.063, "b": 6.665, "c": 7.411, "alpha": 83.05, "beta": 71.29, "gamma": 86.72}, "sites": [["Cu", "2i", 0.0165, 0.2598, 0.4766], ["C", "2i", 0.2836, 0.8064, 0.7632], ["C", "2i", 0.3447, 0.1275, 0.6948], ["C", "2i", 0.4446, 0.0528, 0.0899], ["N", "2i", 0.1667, 0.8753, 0.6461], ["N", "2i", 0.2047, 0.0816, 0.6033], ["N", "2i", 0.3982, 0.9595, 0.7964], ["H", "2i", 0.291, 0.6523, 0.8252], ["H", "2i", 0.282, 0.9807, 0.1777], ["H", "2i", 0.4135, 0.2749, 0.6895], ["H", "2i", 0.4101, 0.2125, 0.0547], ["Br", "2i", 0.2244, 0.5438, 0.2511]], "relaxed_in": "r²SCAN+rVV10", "starting_structure": "a measured one from the Crystallography Open Database"}, "values": {"infrared_active_lines": 33, "strongest_line_cm-1": 3216, "its_intensity_km_per_mol": 146, "total_intensity_km_per_mol": 1006, "highest_polar_longitudinal_frequency_cm-1": 3260, "lines": [{"frequency_cm-1": 42, "symmetry": "Ag", "relative_intensity": null, "raman_active": true, "kinetic_energy": "Br 95%"}, {"frequency_cm-1": 59, "symmetry": "Au", "relative_intensity": 6, "raman_active": false, "kinetic_energy": "Br 61%, Cu 22%"}, {"frequency_cm-1": 62, "symmetry": "Ag", "relative_intensity": null, "raman_active": true, "kinetic_energy": "Cu 69%, Br 21%"}, {"frequency_cm-1": 90, "symmetry": "Ag", "relative_intensity": null, "raman_active": true, "kinetic_energy": "Cu 53%, Br 29%"}, {"frequency_cm-1": 96, "symmetry": "Au", "relative_intensity": 3, "raman_active": false, "kinetic_energy": "C 36%, Cu 25%, N 23%"}, {"frequency_cm-1": 99, "symmetry": "Ag", "relative_intensity": null, "raman_active": true, "kinetic_energy": "Cu 39%, C 25%, N 20%"}, {"frequency_cm-1": 117, "symmetry": "Au", "relative_intensity": 27, "raman_active": false, "kinetic_energy": "Br 52%, Cu 44%"}, {"frequency_cm-1": 117, "symmetry": "Ag", "relative_intensity": null, "raman_active": true, "kinetic_energy": "Br 59%, Cu 29%"}, {"frequency_cm-1": 136, "symmetry": "Ag", "relative_intensity": null, "raman_active": true, "kinetic_energy": "C 36%, N 30%, Br 24%", "motion": "turns C₆H₈N₆ groups"}, {"frequency_cm-1": 143, "symmetry": "Au", "relative_intensity": 2, "raman_active": false, "kinetic_energy": "C 56%, N 25%, H 17%", "motion": "bends C₆H₈N₆ groups"}, {"frequency_cm-1": 149, "symmetry": "Ag", "relative_intensity": null, "raman_active": true, "kinetic_energy": "N 46%, C 35%", "motion": "turns C₆H₈N₆ groups"}, {"frequency_cm-1": 150, "symmetry": "Au", "relative_intensity": 21, "raman_active": false, "kinetic_energy": "Br 57%, Cu 38%"}, {"frequency_cm-1": 152, "symmetry": "Au", "relative_intensity": 3, "raman_active": false, "kinetic_energy": "C 45%, Cu 20%, N 18%"}, {"frequency_cm-1": 164, "symmetry": "Ag", "relative_intensity": null, "raman_active": true, "kinetic_energy": "Br 50%, Cu 27%, N 15%"}, {"frequency_cm-1": 175, "symmetry": "Ag", "relative_intensity": null, "raman_active": true, "kinetic_energy": "N 25%, Cu 24%, C 23%"}, {"frequency_cm-1": 181, "symmetry": "Au", "relative_intensity": 14, "raman_active": false, "kinetic_energy": "N 62%, C 27%", "motion": "bends C₆H₈N₆ groups"}, {"frequency_cm-1": 210, "symmetry": "Ag", "relative_intensity": null, "raman_active": true, "kinetic_energy": "N 37%, Cu 31%, C 24%"}, {"frequency_cm-1": 224, "symmetry": "Au", "relative_intensity": 12, "raman_active": false, "kinetic_energy": "N 51%, C 29%", "motion": "bends C₆H₈N₆ groups"}, {"frequency_cm-1": 234, "symmetry": "Ag", "relative_intensity": null, "raman_active": true, "kinetic_energy": "N 56%, Cu 20%, C 18%"}, {"frequency_cm-1": 247, "symmetry": "Au", "relative_intensity": 2, "raman_active": false, "kinetic_energy": "Cu 50%, C 23%, N 23%"}, {"frequency_cm-1": 339, "symmetry": "Ag", "relative_intensity": null, "raman_active": true, "kinetic_energy": "N 37%, H 31%, C 31%", "motion": "bends C₆H₈N₆ groups"}, {"frequency_cm-1": 361, "symmetry": "Au", "relative_intensity": 0, "raman_active": false, "kinetic_energy": "C 41%, N 39%, H 19%", "motion": "bends C₆H₈N₆ groups"}, {"frequency_cm-1": 372, "symmetry": "Ag", "relative_intensity": null, "raman_active": true, "kinetic_energy": "N 54%, C 37%", "motion": "bends C₆H₈N₆ groups"}, {"frequency_cm-1": 418, "symmetry": "Au", "relative_intensity": 0, "raman_active": false, "kinetic_energy": "C 51%, N 25%, H 24%", "motion": "bends C₆H₈N₆ groups"}, {"frequency_cm-1": 634, "symmetry": "Ag", "relative_intensity": null, "raman_active": true, "kinetic_energy": "N 37%, C 33%, H 30%", "motion": "bends C₆H₈N₆ groups"}, {"frequency_cm-1": 640, "symmetry": "Au", "relative_intensity": 62, "raman_active": false, "kinetic_energy": "N 43%, H 31%, C 25%", "motion": "bends C₆H₈N₆ groups"}, {"frequency_cm-1": 679, "symmetry": "Au", "relative_intensity": 0, "raman_active": false, "kinetic_energy": "N 72%, C 19%", "motion": "bends C₆H₈N₆ groups"}, {"frequency_cm-1": 683, "symmetry": "Ag", "relative_intensity": null, "raman_active": true, "kinetic_energy": "N 74%, C 16%", "motion": "bends C₆H₈N₆ groups"}, {"frequency_cm-1": 697, "symmetry": "Au", "relative_intensity": 0, "raman_active": false, "kinetic_energy": "C 63%, N 25%", "motion": "bends C₆H₈N₆ groups"}, {"frequency_cm-1": 769, "symmetry": "Au", "relative_intensity": 12, "raman_active": false, "kinetic_energy": "H 84%", "motion": "bends C₆H₈N₆ groups"}, {"frequency_cm-1": 808, "symmetry": "Ag", "relative_intensity": null, "raman_active": true, "kinetic_energy": "C 45%, H 42%", "motion": "bends C₆H₈N₆ groups"}, {"frequency_cm-1": 816, "symmetry": "Au", "relative_intensity": 25, "raman_active": false, "kinetic_energy": "H 68%, C 29%", "motion": "bends C₆H₈N₆ groups"}, {"frequency_cm-1": 822, "symmetry": "Ag", "relative_intensity": null, "raman_active": true, "kinetic_energy": "H 48%, C 39%", "motion": "bends C₆H₈N₆ groups"}, {"frequency_cm-1": 858, "symmetry": "Au", "relative_intensity": 22, "raman_active": false, "kinetic_energy": "H 71%, C 25%", "motion": "bends C₆H₈N₆ groups"}, {"frequency_cm-1": 859, "symmetry": "Ag", "relative_intensity": null, "raman_active": true, "kinetic_energy": "H 67%, C 27%", "motion": "bends C₆H₈N₆ groups"}, {"frequency_cm-1": 978, "symmetry": "Au", "relative_intensity": 0, "raman_active": false, "kinetic_energy": "N 83%", "motion": "stretches N–N"}, {"frequency_cm-1": 985, "symmetry": "Ag", "relative_intensity": null, "raman_active": true, "kinetic_energy": "N 84%", "motion": "stretches N–N"}, {"frequency_cm-1": 999, "symmetry": "Ag", "relative_intensity": null, "raman_active": true, "kinetic_energy": "N 72%, C 25%", "motion": "bends C₆H₈N₆ groups"}, {"frequency_cm-1": 1012, "symmetry": "Au", "relative_intensity": 2, "raman_active": false, "kinetic_energy": "N 70%, C 27%", "motion": "bends C₆H₈N₆ groups"}, {"frequency_cm-1": 1059, "symmetry": "Ag", "relative_intensity": null, "raman_active": true, "kinetic_energy": "C 74%, H 25%", "motion": "stretches C–C"}, {"frequency_cm-1": 1073, "symmetry": "Ag", "relative_intensity": null, "raman_active": true, "kinetic_energy": "C 49%, H 46%", "motion": "bends C₆H₈N₆ groups"}, {"frequency_cm-1": 1095, "symmetry": "Au", "relative_intensity": 32, "raman_active": false, "kinetic_energy": "C 61%, H 29%", "motion": "bends C₆H₈N₆ groups"}, {"frequency_cm-1": 1101, "symmetry": "Ag", "relative_intensity": null, "raman_active": true, "kinetic_energy": "C 64%, H 26%", "motion": "bends C₆H₈N₆ groups"}, {"frequency_cm-1": 1185, "symmetry": "Au", "relative_intensity": 19, "raman_active": false, "kinetic_energy": "H 73%, N 18%", "motion": "bends C₆H₈N₆ groups"}, {"frequency_cm-1": 1200, "symmetry": "Ag", "relative_intensity": null, "raman_active": true, "kinetic_energy": "H 50%, N 37%", "motion": "bends C₆H₈N₆ groups"}, {"frequency_cm-1": 1201, "symmetry": "Au", "relative_intensity": 96, "raman_active": false, "kinetic_energy": "H 50%, N 36%", "motion": "bends C₆H₈N₆ groups"}, {"frequency_cm-1": 1207, "symmetry": "Ag", "relative_intensity": null, "raman_active": true, "kinetic_energy": "H 74%, N 17%", "motion": "bends C₆H₈N₆ groups"}, {"frequency_cm-1": 1224, "symmetry": "Au", "relative_intensity": 19, "raman_active": false, "kinetic_energy": "H 63%, C 23%", "motion": "bends C₆H₈N₆ groups"}, {"frequency_cm-1": 1293, "symmetry": "Ag", "relative_intensity": null, "raman_active": true, "kinetic_energy": "H 62%, C 25%", "motion": "bends C₆H₈N₆ groups"}, {"frequency_cm-1": 1334, "symmetry": "Au", "relative_intensity": 36, "raman_active": false, "kinetic_energy": "H 74%, C 21%", "motion": "bends C₆H₈N₆ groups"}, {"frequency_cm-1": 1371, "symmetry": "Au", "relative_intensity": 22, "raman_active": false, "kinetic_energy": "N 65%, C 28%", "motion": "stretches C–N"}, {"frequency_cm-1": 1371, "symmetry": "Ag", "relative_intensity": null, "raman_active": true, "kinetic_energy": "N 64%, C 31%", "motion": "stretches C–N"}, {"frequency_cm-1": 1389, "symmetry": "Ag", "relative_intensity": null, "raman_active": true, "kinetic_energy": "H 71%, C 22%", "motion": "bends C₆H₈N₆ groups"}, {"frequency_cm-1": 1416, "symmetry": "Ag", "relative_intensity": null, "raman_active": true, "kinetic_energy": "H 41%, N 33%, C 26%"}, {"frequency_cm-1": 1418, "symmetry": "Au", "relative_intensity": 16, "raman_active": false, "kinetic_energy": "N 40%, H 31%, C 30%", "motion": "stretches C–N antisymmetrically"}, {"frequency_cm-1": 1463, "symmetry": "Ag", "relative_intensity": null, "raman_active": true, "kinetic_energy": "H 75%, C 18%", "motion": "bends C₆H₈N₆ groups"}, {"frequency_cm-1": 1470, "symmetry": "Au", "relative_intensity": 36, "raman_active": false, "kinetic_energy": "H 85%", "motion": "bends C₆H₈N₆ groups"}, {"frequency_cm-1": 1488, "symmetry": "Ag", "relative_intensity": null, "raman_active": true, "kinetic_energy": "N 40%, C 39%, H 21%", "motion": "stretches C–N"}, {"frequency_cm-1": 1496, "symmetry": "Au", "relative_intensity": 17, "raman_active": false, "kinetic_energy": "N 44%, C 40%, H 17%", "motion": "stretches C–N"}, {"frequency_cm-1": 1552, "symmetry": "Au", "relative_intensity": 31, "raman_active": false, "kinetic_energy": "C 50%, N 30%, H 20%", "motion": "stretches C–N antisymmetrically"}, {"frequency_cm-1": 1559, "symmetry": "Ag", "relative_intensity": null, "raman_active": true, "kinetic_energy": "C 49%, N 29%, H 22%", "motion": "stretches C–N antisymmetrically"}, {"frequency_cm-1": 3034, "symmetry": "Ag", "relative_intensity": null, "raman_active": true, "kinetic_energy": "H 94%", "motion": "stretches C–H symmetrically"}, {"frequency_cm-1": 3049, "symmetry": "Au", "relative_intensity": 7, "raman_active": false, "kinetic_energy": "H 95%", "motion": "stretches C–H symmetrically"}, {"frequency_cm-1": 3101, "symmetry": "Ag", "relative_intensity": null, "raman_active": true, "kinetic_energy": "H 90%", "motion": "stretches C–H antisymmetrically"}, {"frequency_cm-1": 3119, "symmetry": "Au", "relative_intensity": 15, "raman_active": false, "kinetic_energy": "H 90%", "motion": "stretches C–H antisymmetrically"}, {"frequency_cm-1": 3215, "symmetry": "Ag", "relative_intensity": null, "raman_active": true, "kinetic_energy": "H 91%", "motion": "stretches C–H"}, {"frequency_cm-1": 3216, "symmetry": "Au", "relative_intensity": 100, "raman_active": false, "kinetic_energy": "H 91%", "motion": "stretches C–H"}, {"frequency_cm-1": 3259, "symmetry": "Ag", "relative_intensity": null, "raman_active": true, "kinetic_energy": "H 91%", "motion": "stretches C–H"}, {"frequency_cm-1": 3259, "symmetry": "Au", "relative_intensity": 29, "raman_active": false, "kinetic_energy": "H 91%", "motion": "stretches C–H"}]}, "ground_state": {"method": "r²SCAN+rVV10", "program": "dft", "energy_above_hull_meV_per_atom": 232, "magnetic_order": "none"}, "notes_on_the_results": {"notes": ["The second strongest line, at 1201 cm⁻¹, is 96% as strong as the strongest, so a small error could make them change places.", "The Born charges, as means over directions and each element's atoms, are 0.67 for Cu, 0.31 for C, −0.38 for N, 0.16 for H and −1.09 for Br. A line's dipole needn't follow from the mean Born charges, since their principal values run from 0.08 to 1.02 for Cu, from −0.15 to 0.96 for C, from −1.26 to 0.13 for N, from −0.10 to 0.43 for H and from −1.28 to −0.76 for Br."]}, "run_times": {"this_property": ["r²SCAN+rVV10 finite-difference Γ-point phonons with their ground state (24 atoms, 60 k-points): 9.2 min on 16 vCPUs (Intel Xeon).", "r²SCAN DFPT permittivity and Born charges with their ground state (24 atoms, 60 k-points, further k-points of its own for the field's response): 38 s on 16 vCPUs (Intel Xeon).", "Together these used 2.6 vCPU-hours."]}}